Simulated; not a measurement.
{"material": "amorphous Ge₂₂Te₇₀Se₈", "family": "selector and phase-change alloys", "design": {"base": "Te", "second": "Se", "second_percent": 8, "third": "Ge", "third_percent": 22, "fourth": null, "fourth_percent": 0}, "nominal_atomic_percent": {"Ge": 22.0, "Se": 8.0, "Te": 70.0}, "method": "One cell of this glass, which learned potentials quenched from the melt and DFT then relaxed. One cell's values scatter about the glass's. The melts were cooled under a load, which was chosen to bring six trial glasses near their measured densities. So fast a quench leaves more disorder than a real glass has, and the composition may really crystallise or unmix. VASP then calculated the cells in r²SCAN+rVV10 at one k-point, without spin. A cell counts as relaxed if no force is over 0.15 eV/Å. A learned potential proposes how the ions follow a strain or a field, and directions in which it slides are pinned. That can leave one cell's modulus a fifth too high. The moduli are Voigt's averages, an upper bound. Neighbours are counted within 0.4 Å of the sum of their covalent radii but not across four-membered rings, and their means are over the atoms. The mean bond length averages each kind of bond's median. The formation energy is from the elements' crystals and molecules, whose runs had their own cutoff and k-meshes, with no correction. The electrons' responses are plain r²SCAN's. The spectrum is of independent electrons on a finer mesh, with the empty bands raised by HSE06's shift. Tauc's line is fitted where α is 100,000 to 400,000 per cm. The index is at 1550 nm, from that spectrum alone. The index leaves out the defects' absorption, below the Tauc gap or under 0.25 eV in r²SCAN. A nearly gapless cell's index can be a fifth from the others'.", "check_against_measurements": {"summary": "Against measurements on chalcogenide films and glasses, this method's mean error, and its root-mean-square error in a change, were: density 3% low and 4% (32 cases, and 1 with no value); Young's modulus 14% low and 20% (32 cases); index 7% high and 11% (18 cases); dielectric constant κ 4% high and 24% (8 cases, and 2 with no value); Tauc gap 22% low and 29% (27 cases). Over amorphous materials of all sorts, they were 1% high and 2% for 50 bond lengths, and 1% high and 13% for 53 coordination numbers. Between like materials the Tauc gap did no better than predicting no change. There were too few cases to judge dielectric constant κ. No formation energy or thermal conductivity was compared.", "properties": {"density": {"bar": "met", "least_change_taken_as_resolved": "10%"}, "Young's modulus": {"bar": "missed, with an error in a change of 20%, against a bar of 13% and 44% for predicting no change", "least_change_taken_as_resolved": "22%"}, "refractive index": {"bar": "missed, with an error in a change of 11%, against a bar of 3.5% and 22% for predicting no change", "least_change_taken_as_resolved": "13%"}, "mean bond length": {"bar": "missed, with an error in a change of 2.7% among films, against a bar of 2% and 22% for predicting no change", "least_change_taken_as_resolved": "4%"}, "mean coordination number": {"bar": "missed, with an error in a change of 13% (15% among films), against a bar of 10% and 69% for predicting no change", "least_change_taken_as_resolved": "17%"}}, "failed": {"Tauc gap, between like materials": "an error in a change of 29%, against a bar of 9% and 24% for predicting no change"}}, "atoms_in_the_cell": {"Ge": 22, "Se": 8, "Te": 70}, "density_g_per_cm3": 5.248, "youngs_modulus_gpa": 19.237, "mean_coordination": 2.68, "mean_bond_length_angstrom": 2.693, "formation_energy_ev_per_atom": 0.048, "refractive_index": 4.317, "tauc_gap_ev": 0.654, "bulk_modulus_gpa": 15.118, "shear_modulus_gpa": 7.468, "hse06_gap_between_levels_at_gamma_ev": 0.446, "failures": ["It gave no response to a field. Its gap in r²SCAN is under 0.25 eV, which is too narrow for a finite field."], "structure_from_the_learned_potential": {"cubic_cell_side_angstrom": 15.086, "positions_angstrom": {"Ge": [[2.352, 4.67, 10.336], [5.968, 3.997, 10.134], [2.634, 6.73, 3.155], [10.807, 7.371, 3.943], [2.25, 0.205, 13.288], [11.72, 4.625, 1.276], [3.881, 1.915, 3.573], [5.027, 4.05, 2.726], [14.785, 3.642, 3.764], [10.848, 14.162, 1.193], [10.398, 9.798, 3.985], [8.725, 4.328, 3.838], [1.765, 11.882, 14.032], [14.195, 8.815, 4.179], [12.466, 2.439, 9.349], [4.514, 10.072, 0.958], [9.972, 11.899, 13.626], [6.116, 2.781, 6.587], [14.231, 5.282, 10.622], [7.405, 11.448, 2.636], [13.0, 13.402, 13.028], [10.226, 2.066, 14.275]], "Se": [[12.014, 0.998, 0.386], [9.469, 10.443, 1.9], [6.172, 11.758, 0.581], [7.463, 2.48, 4.631], [11.048, 4.272, 14.096], [11.167, 12.392, 11.651], [12.992, 6.8, 4.67], [3.462, 13.268, 13.087]], "Te": [[5.96, 0.629, 12.178], [0.535, 8.711, 1.95], [1.267, 13.037, 5.97], [4.857, 0.605, 5.805], [1.03, 5.509, 4.941], [0.192, 0.152, 14.845], [1.074, 1.419, 3.997], [9.095, 6.229, 5.528], [14.005, 14.849, 3.293], [0.496, 5.04, 8.367], [10.575, 14.002, 3.808], [14.314, 6.474, 13.996], [5.062, 6.325, 14.397], [14.846, 11.46, 12.389], [0.629, 3.79, 12.218], [4.449, 0.175, 1.641], [1.048, 12.981, 1.234], [10.814, 13.678, 7.84], [4.479, 13.285, 3.645], [11.756, 4.876, 10.057], [7.805, 13.777, 3.78], [3.804, 2.623, 9.645], [1.257, 13.167, 10.007], [7.925, 13.33, 10.057], [12.692, 10.977, 4.272], [10.023, 1.181, 11.831], [3.312, 7.248, 10.467], [5.942, 9.878, 8.24], [8.074, 1.703, 0.631], [10.368, 6.82, 1.455], [6.291, 9.718, 4.187], [14.336, 4.476, 1.261], [0.988, 0.71, 10.991], [2.938, 11.049, 2.851], [13.5, 8.76, 0.136], [8.578, 14.086, 15.021], [1.172, 8.972, 5.775], [5.341, 13.966, 9.218], [2.963, 9.555, 14.0], [8.737, 10.226, 5.939], [5.285, 12.23, 6.999], [14.857, 7.752, 11.2], [5.82, 7.878, 1.577], [2.864, 4.791, 1.29], [13.467, 8.535, 8.801], [10.708, 1.49, 7.703], [4.52, 10.074, 10.619], [7.051, 3.572, 12.491], [11.054, 10.594, 7.665], [7.746, 2.928, 8.601], [2.347, 14.71, 7.851], [9.314, 9.597, 9.627], [4.035, 4.372, 6.598], [13.492, 13.24, 9.049], [12.267, 12.176, 0.297], [5.021, 6.003, 4.569], [7.022, 9.382, 12.191], [9.714, 9.142, 13.619], [7.139, 12.202, 12.444], [5.822, 6.5, 9.513], [4.068, 2.03, 13.67], [15.075, 10.59, 7.73], [14.642, 2.456, 7.727], [7.546, 6.321, 13.091], [12.699, 3.141, 5.328], [12.783, 1.008, 11.588], [13.798, 14.156, 6.227], [7.403, 4.881, 1.621], [10.846, 2.874, 3.075], [11.242, 8.561, 11.356]]}}, "structure_relaxed_by_dft": {"cubic_cell_side_angstrom": 15.228, "positions_angstrom": {"Ge": [[2.207, 4.704, 10.38], [5.766, 3.947, 10.331], [2.688, 6.686, 3.192], [10.97, 7.45, 4.031], [2.082, 0.116, 13.465], [11.781, 4.76, 1.262], [3.935, 1.775, 3.713], [5.046, 3.922, 2.728], [14.882, 3.623, 3.685], [10.938, 14.395, 0.946], [10.61, 9.874, 4.148], [8.766, 4.299, 3.871], [1.889, 11.868, 14.291], [14.492, 8.78, 4.378], [12.225, 2.622, 9.152], [4.773, 10.106, 1.071], [9.943, 12.005, 13.683], [6.053, 2.862, 6.683], [14.208, 5.264, 10.664], [7.693, 11.548, 2.711], [13.536, 13.69, 13.263], [10.21, 2.239, 14.31]], "Se": [[12.082, 1.091, 0.052], [9.755, 10.534, 2.013], [6.443, 11.775, 0.646], [7.563, 2.463, 4.803], [11.066, 4.446, 14.221], [11.078, 12.695, 11.592], [13.134, 6.837, 4.784], [3.418, 13.385, 13.214]], "Te": [[5.683, 0.722, 12.475], [0.631, 8.676, 2.104], [1.361, 13.059, 6.146], [4.962, 0.551, 5.882], [1.049, 5.411, 4.977], [0.021, 14.96, 15.063], [1.075, 1.457, 3.243], [9.326, 6.145, 5.589], [14.237, 14.773, 3.605], [0.296, 4.989, 8.402], [10.825, 14.287, 3.584], [14.119, 6.707, 14.19], [5.145, 6.46, 14.594], [15.1, 11.523, 12.645], [0.46, 3.803, 12.301], [4.539, 0.085, 1.702], [1.171, 12.875, 1.388], [10.941, 14.493, 7.403], [4.749, 13.357, 3.699], [11.715, 5.042, 10.04], [8.078, 13.906, 3.773], [3.598, 2.584, 9.766], [1.294, 13.31, 10.25], [7.909, 13.656, 10.2], [12.974, 10.95, 4.496], [9.732, 1.641, 11.794], [3.356, 7.331, 10.533], [6.244, 10.144, 8.688], [8.119, 1.729, 0.583], [10.477, 6.982, 1.528], [6.664, 9.82, 4.358], [14.387, 4.684, 1.191], [0.742, 0.692, 11.252], [3.217, 11.089, 3.003], [13.657, 8.941, 0.406], [8.642, 14.272, 14.924], [1.357, 8.823, 5.934], [5.341, 14.158, 9.295], [3.185, 9.584, 14.274], [8.946, 10.408, 6.087], [5.232, 12.215, 7.235], [15.014, 7.708, 11.122], [5.982, 7.836, 1.685], [2.878, 4.718, 1.338], [13.593, 8.685, 8.867], [10.437, 1.955, 7.32], [4.567, 10.028, 10.891], [6.743, 3.52, 12.769], [11.58, 10.992, 7.696], [7.601, 2.932, 8.815], [2.338, 14.82, 8.026], [10.13, 10.794, 10.089], [3.707, 4.197, 6.401], [13.906, 12.903, 9.27], [12.403, 12.383, 0.132], [5.046, 5.832, 4.604], [7.311, 9.356, 12.276], [9.941, 9.24, 13.543], [7.222, 12.206, 12.479], [5.725, 6.365, 9.436], [3.784, 2.048, 13.98], [0.272, 10.786, 7.733], [14.584, 2.354, 7.761], [7.623, 6.318, 13.347], [12.815, 3.054, 5.267], [12.364, 0.979, 11.178], [13.812, 14.291, 6.538], [7.456, 4.832, 1.626], [10.907, 2.918, 3.001], [11.803, 8.841, 11.318]]}}, "run_times": ["melt and quench on a learned NEP in LAMMPS, and an anneal on PET-MAD-S 1.6, 6 runs (100 atoms): 876 to 1,317 s each on 4 vCPUs (AMD EPYC).", "r²SCAN+rVV10 relaxation in VASP, 6 runs (100 atoms): 559 to 3,362 s each on 16 vCPUs (AMD EPYC, Intel Xeon).", "r²SCAN response to a field in VASP, 2 runs (100 atoms): 2,641 to 7,321 s each on 16 vCPUs (AMD EPYC, Intel Xeon).", "r²SCAN+rVV10 force constants in VASP, 2 runs (100 atoms): 724 to 790 s each on 16 vCPUs (AMD EPYC, Intel Xeon).", "r²SCAN+rVV10 elastic constants in VASP, 6 runs (100 atoms): 749 to 2,024 s each on 16 vCPUs (AMD EPYC, Intel Xeon).", "HSE06 levels in VASP, 4 runs (100 atoms): 170 to 327 s each on 16 vCPUs (AMD EPYC, Intel Xeon).", "r²SCAN optical spectrum in VASP, 4 runs (100 atoms): 660 to 1,162 s each on 16 vCPUs (AMD EPYC).", "r²SCAN response to a field in VASP, with no result, 2 runs: 168 to 171 s each on 16 vCPUs (AMD EPYC)."]}